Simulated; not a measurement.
{"formula": "C19H13BF2N2O2", "space_group": "Cc", "property": "effective masses", "method": {"name": "r²SCAN+rVV10 without spin–orbit coupling or phonons, as the bare bands' conductivity masses, averaged over each edge's carriers at 300 K", "program": "The DFT code and BoltzTraP2 26.3.1"}, "notes": ["A carrier's mass is the harmonic mean over directions.", "The distance to the next band is the least at one k-point, among the states within 0.1 eV of the edge.", "Coordinates of k are in the reciprocal axes of the conventional cell."], "caution": "The crystal's structure or ground state is in some doubt; see the notes after the results.", "structure": {"cell": {"a": 12.396, "b": 16.117, "c": 7.674, "beta": 99.44}, "sites": [["C", "4a", 0, 0.0029, 0], ["C", "4a", 0.0111, 0.1443, 0.4676], ["C", "4a", 0.0113, 0.4891, 0.8647], ["C", "4a", 0.0222, 0.3806, 0.254], ["C", "4a", 0.0772, 0.4571, 0.2871], ["C", "4a", 0.1031, 0.0118, 0.9498], ["C", "4a", 0.113, 0.1377, 0.4168], ["C", "4a", 0.1477, 0.0924, 0.9178], ["C", "4a", 0.1607, 0.0599, 0.4135], ["C", "4a", 0.1737, 0.3304, 0.6531], ["C", "4a", 0.2574, 0.0947, 0.9026], ["C", "4a", 0.2621, 0.3378, 0.5617], ["C", "4a", 0.2868, 0.2274, 0.7422], ["C", "4a", 0.3204, 0.0159, 0.9493], ["C", "4a", 0.3202, 0.1509, 0.82], ["C", "4a", 0.3339, 0.2735, 0.6183], ["C", "4a", 0.3458, 0.4156, 0.0749], ["C", "4a", 0.4221, 0.1104, 0.8102], ["C", "4a", 0.4536, 0.4254, 0.0129], ["H", "4a", 0.0229, 0.4254, 0.9064], ["H", "4a", 0.0532, 0.3264, 0.1968], ["H", "4a", 0.1019, 0.3688, 0.6466], ["H", "4a", 0.1565, 0.4725, 0.2558], ["H", "4a", 0.1576, 0.1918, 0.3842], ["H", "4a", 0.2704, 0.384, 0.4632], ["H", "4a", 0.2802, 0.4022, 0.9645], ["H", "4a", 0.3245, 0.4722, 0.1398], ["H", "4a", 0.3385, 0.0044, 0.0915], ["H", "4a", 0.3477, 0.3638, 0.167], ["H", "4a", 0.4082, 0.2581, 0.5693], ["H", "4a", 0.4582, 0.4415, 0.5325], ["H", "4a", 0.476, 0.2946, 0.9774], ["B", "4a", 0.1164, 0.2428, 0.9024], ["O", "4a", 0.08, 0.1548, 0.8939], ["O", "4a", 0.263, 0.055, 0.3688], ["N", "4a", 0.188, 0.2641, 0.7612], ["N", "4a", 0.4184, 0.0309, 0.8781], ["F", "4a", 0.0219, 0.2901, 0.8694], ["F", "4a", 0.1751, 0.258, 0.0698]], "relaxed_in": "r²SCAN+rVV10", "starting_structure": "a measured one from the Crystallography Open Database"}, "values": {"electron_mass_mₑ": 5.0, "electron_masses_by_direction_mₑ": {"at 8° from the normal to the bc plane": 2.6, "along b": 5.8, "at 8° from c": 21}, "electron_density_of_states_mass_mₑ": 8.1, "effective_density_of_conduction_states_at_300_K_per_cm3": 5.8e+20, "conduction_bottom_at": "near k = (0.24, 0.94, −0.45)", "distance_to_the_next_conduction_band_eV": 0.0, "hole_mass_mₑ": 10, "hole_masses_by_direction_mₑ": {"at 4° from the normal to the bc plane": 8.6, "at 4° from c": 9.9, "along b": 14}, "hole_density_of_states_mass_mₑ": 9.6, "effective_density_of_valence_states_at_300_K_per_cm3": 7.4e+20, "valence_top_at": "zone-boundary point k = (0.5, 0.5, 0)", "distance_to_the_next_valence_band_eV": 0.0}, "ground_state": {"method": "r²SCAN+rVV10", "program": "dft", "energy_above_hull_meV_per_atom": 242, "magnetic_order": "none"}, "notes_on_the_results": {"notes": ["The remaining notes are on the crystal's structure and ground state.", "In our tests on crystals of molecules, so narrow a gap in r²SCAN+rVV10 was typically 25 to 40% narrower than HSE06's, which may itself be too narrow."], "on_the_method": {"known_error": "We have no test on crystals of molecules or on bands as narrow as its electrons' and holes', whose masses depend strongly on the functional, and whose real carriers often hop as small polarons."}}, "run_times": {"this_property": ["r²SCAN+rVV10 single point with band energies, 6 runs (78 atoms, 12 k-points): from 19 s (bands at 27 k-points) to 3.6 min (bands at 320 k-points) on 16 vCPUs, summing to 9.3 min.", "BoltzTraP2, band interpolation and Boltzmann transport (78 atoms, 6 bands, 450 irreducible k-points): 5 s on 4 vCPUs (AMD EPYC).", "Together these used 2.5 vCPU-hours."]}}